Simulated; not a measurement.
{"formula": "ZnN4H8Te", "space_group": "P2_1", "property": "effective masses", "method": {"name": "r²SCAN+rVV10 without spin–orbit coupling or phonons, as the bare bands' conductivity masses, averaged over each edge's carriers at 300 K", "program": "The DFT code and BoltzTraP2 26.3.1", "known_error": "We have no test on bands as narrow as its holes', whose masses depend strongly on the functional, and whose real carriers often hop as small polarons, while in our tests the electrons' masses of 12 semiconductors were 8% off HSE06's."}, "notes": ["A carrier's mass is the harmonic mean over directions.", "The distance to the next band is the least at one k-point, among the states within 0.1 eV of the edge.", "Spin–orbit coupling on its heavy atoms can change the masses markedly.", "Coordinates of k are in the reciprocal axes of the conventional cell.", "The remaining notes are on the crystal's structure and ground state.", "The gap in r²SCAN+rVV10 is typically 20 to 30% too narrow, by our tests."], "caution": "The crystal's structure or ground state is in some doubt; see the notes after the results.", "values": {"electron_mass_mₑ": 0.73, "electron_masses_by_direction_mₑ": {"at 5° from c": 0.55, "along b": 0.74, "at 5° from the normal to the bc plane": 1.1}, "electron_density_of_states_mass_mₑ": 0.73, "effective_density_of_conduction_states_at_300_K_per_cm3": 1.6e+19, "conduction_bottom_at": "Γ", "distance_to_the_next_conduction_band_eV": 0.36, "hole_mass_mₑ": 5.2, "hole_masses_by_direction_mₑ": {"along b": 3.4, "at 14° from [101]": 6.9, "at 15° from [10−1]": 7.4}, "hole_density_of_states_mass_mₑ": 6.9, "effective_density_of_valence_states_at_300_K_per_cm3": 4.6e+20, "valence_top_at": "near k = (0.12, 0, 0.13)", "distance_to_the_next_valence_band_eV": 0.0}, "structure": {"cell": {"a": 7.144, "b": 11.327, "c": 7.298, "beta": 101.58}, "sites": [["Zn", "2a", 0.063, 0, 0.1004], ["Zn", "2a", 0.4079, 0.4274, 0.6722], ["N", "2a", 0.1104, 0.5709, 0.4259], ["N", "2a", 0.1547, 0.1731, 0.075], ["N", "2a", 0.1618, 0.9413, 0.8679], ["N", "2a", 0.1688, 0.815, 0.8536], ["N", "2a", 0.2438, 0.2834, 0.5627], ["N", "2a", 0.2878, 0.1816, 0.6839], ["N", "2a", 0.3134, 0.5519, 0.4639], ["N", "2a", 0.3301, 0.211, 0.1972], ["H", "2a", 0.0481, 0.2274, 0.1036], ["H", "2a", 0.0691, 0.9731, 0.7516], ["H", "2a", 0.0694, 0.5701, 0.5521], ["H", "2a", 0.0853, 0.6541, 0.3714], ["H", "2a", 0.1022, 0.3022, 0.5527], ["H", "2a", 0.1652, 0.1873, 0.9382], ["H", "2a", 0.268, 0.2628, 0.431], ["H", "2a", 0.2369, 0.7935, 0.7478], ["H", "2a", 0.2503, 0.7845, 0.9755], ["H", "2a", 0.2774, 0.1073, 0.6023], ["H", "2a", 0.294, 0.9767, 0.8685], ["H", "2a", 0.3474, 0.5243, 0.3408], ["H", "2a", 0.3677, 0.2902, 0.146], ["H", "2a", 0.3835, 0.6304, 0.4963], ["H", "2a", 0.4281, 0.1883, 0.7482], ["H", "2a", 0.433, 0.1518, 0.1796], ["Te", "2a", 0.2525, 0.8809, 0.3772], ["Te", "2a", 0.3103, 0.5063, 0.9701]], "relaxed_in": "r²SCAN+rVV10", "starting_structure": "a measured one from the Crystallography Open Database"}, "ground_state": {"method": "r²SCAN+rVV10", "program": "dft", "energy_above_hull_meV_per_atom": 157, "magnetic_order": "none"}, "notes_on_the_results": {"notes": ["The remaining notes are on the crystal's structure and ground state.", "Learned potentials relaxed some other structures of this formula and put them higher, and DFT didn't calculate them, so one may still be lower."]}, "run_times": {"this_property": ["r²SCAN+rVV10 single point with band energies, 6 runs (56 atoms, 20 k-points): from 13 s (bands at 1 k-point) to 3.2 min (bands at 320 k-points) on 16 vCPUs (AMD EPYC), summing to 8.0 min.", "BoltzTraP2, band interpolation and Boltzmann transport (56 atoms, 8 bands, 486 irreducible k-points): 4 s on 4 vCPUs (AMD EPYC).", "Together these used 2.1 vCPU-hours."]}}